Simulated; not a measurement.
{"formula": "C3H12BiCl3N6S3", "space_group": "Cc", "property": "orbital make-up of the electronic states", "method": {"name": "r²SCAN+rVV10, with Löwdin's projections of the states", "program": "our DFT code", "known_error": "In our tests on 61 crystals, our DFT code and VASP agreed within 0.05 eV on a centre and 1 point on a share nine times in ten, but another choice of orbitals often changes a share by 10 to 60% of itself, and typically moves a centre by 0.1 eV, or by 0.3 for an early metal's d and 0.7 for a metal's p."}, "notes": ["Our DFT code projects the states on free atoms' orbitals, made orthogonal by Löwdin's method, and our own script averages over energy, so counts and shares are approximate.", "A shell's centre is the mean energy of the middle 80% of its filled states, over all its element's atoms, and its marks are the means around their 10% and 90% points. Its count includes its share of the bonds, so a formally empty shell has one too.", "Energies are from the valence-band top, and states are counted down to −12 eV, or −17 for Bi 6s. A shell may have gaps between its marks, so its centre is a mean and needn't be a level. Weight in a distant band can pull a mark far out, and the centre too.", "The shares of the highest filled and the lowest empty state are means over any states that are degenerate with them. Those within 0.3 eV can differ, since a flatter band nearby can outweigh that state.", "The rest of the states lies in shells that aren't named, such as most elements' outer s, or in no orbital, as between the atoms.", "These states are calculated without spin–orbit coupling, which would split Bi 6p.", "The remaining notes are on the crystal's structure and ground state.", "Without spin–orbit coupling, the gap in r²SCAN+rVV10 of a compound of Pb, Bi or Po can be far wider than the real one, as it is in PbTe and Bi₂Te₃.", "With spin–orbit coupling a gap in r²SCAN+rVV10 is usually too narrow, so it needn't be nearer the real one than the gap without."], "caution": "Some of these results are doubtful; see the notes after them.", "values": {"filled_shells": {"Bi 6s": {"electrons_per_atom": 2.0, "centre_eV": -9.24, "lower_mark_eV": -12.6, "upper_mark_eV": -1.9}, "Bi 6p": {"electrons_per_atom": 1.7, "centre_eV": -3.21, "lower_mark_eV": -5.8, "upper_mark_eV": -1.8}, "C 2p": {"electrons_per_atom": 1.9, "centre_eV": -6.15, "lower_mark_eV": -9.5, "upper_mark_eV": -4.2}, "N 2p": {"electrons_per_atom": 4.0, "centre_eV": -5.96, "lower_mark_eV": -9.9, "upper_mark_eV": -1.3}, "H 1s": {"electrons_per_atom": 0.5, "centre_eV": -8.05, "lower_mark_eV": -10.6, "upper_mark_eV": -5.0}, "S 3p": {"electrons_per_atom": 4.4, "centre_eV": -1.69, "lower_mark_eV": -5.1, "upper_mark_eV": -0.2}, "Cl 3p": {"electrons_per_atom": 5.6, "centre_eV": -1.85, "lower_mark_eV": -3.0, "upper_mark_eV": -1.0}}, "shares_within_0.3_eV_of_the_valence_band_top_percent": {"S 3p": 67, "Cl 3p": 14, "N 2p": 9, "Bi 6s": 5, "Bi 6p": 1, "C 2p": 1, "H 1s": 1, "the rest": 2}, "shares_within_0.3_eV_of_the_conduction_band_bottom_percent": {"Bi 6p": 39, "C 2p": 21, "N 2p": 17, "Cl 3p": 7, "S 3p": 5, "H 1s": 1, "the rest": 11}, "shares_of_the_highest_filled_state_percent": {"S 3p": 55, "Cl 3p": 23, "Bi 6s": 10, "N 2p": 9, "Bi 6p": 1, "the rest": 1}, "shares_of_the_lowest_empty_state_percent": {"Bi 6p": 37, "C 2p": 23, "N 2p": 16, "Cl 3p": 6, "S 3p": 4, "H 1s": 2, "the rest": 11}}, "structure": {"cell": {"a": 8.327, "b": 11.834, "c": 15.157, "beta": 91.91}, "sites": [["Bi", "4a", -0.003, 0.0654, 0.0026], ["C", "4a", 0.0659, 0.2182, 0.1943], ["C", "4a", 0.4096, 0.078, 0.9561], ["C", "4a", 0.4248, 0.2833, 0.3022], ["N", "4a", 0.0193, 0.2965, 0.7704], ["N", "4a", 0.1135, 0.1301, 0.2419], ["N", "4a", 0.3899, 0.3734, 0.2538], ["N", "4a", 0.4643, 0.208, 0.7275], ["N", "4a", 0.4721, 0.1753, 0.9825], ["N", "4a", 0.4743, 0.0182, 0.4827], ["H", "4a", 0.0736, 0.2858, 0.712], ["H", "4a", 0.0609, 0.1113, 0.2996], ["H", "4a", 0.0684, 0.3543, 0.8123], ["H", "4a", 0.0689, 0.3228, 0.5249], ["H", "4a", 0.0716, 0.4811, 0.0251], ["H", "4a", 0.1905, 0.074, 0.2165], ["H", "4a", 0.3179, 0.4341, 0.2776], ["H", "4a", 0.445, 0.3878, 0.1959], ["H", "4a", 0.411, 0.2238, 0.7855], ["H", "4a", 0.4085, 0.1525, 0.686], ["H", "4a", 0.4225, 0.2492, 0.9612], ["H", "4a", 0.425, 0.0929, 0.4628], ["S", "4a", 0.1428, 0.2421, 0.0913], ["S", "4a", 0.2436, 0.0775, 0.883], ["S", "4a", 0.3397, 0.2656, 0.4038], ["Cl", "4a", 0.154, 0.1015, 0.6016], ["Cl", "4a", 0.2527, 0.4248, 0.6204], ["Cl", "4a", 0.3358, 0.4072, 0.89]], "relaxed_in": "r²SCAN+rVV10", "starting_structure": "a measured one from the Crystallography Open Database"}, "ground_state": {"method": "r²SCAN+rVV10", "program": "our DFT code", "energy_above_hull_meV_per_atom": 79, "magnetic_order": "none"}, "notes_on_the_results": {"notes": ["What a shell has below the lowest energy that is counted, as in the 2s bands of N, O and F, is left out, so its count can be short. That limit may run through a band here, so the marks and centres of H 1s may depend on it."]}, "run_times": {"this_property": ["Our DFT code, r²SCAN+rVV10 single point with density of states (56 atoms, 48 k-points, 256-point k-mesh for the density of states): 5.2 min on 16 vCPUs (Intel Xeon)."]}}